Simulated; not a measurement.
{"formula": "BiCuNiO4", "space_group": "Imma", "property": "magnetic ground state among collinear orders", "method": {"name": "r²SCAN+U (U = 3 eV on Cu and 2.4 eV on Ni)", "program": "dft", "known_error": "On oxides and halides with a U in our tests, it told rightly whether a magnet has a net moment or is an antiferromagnet in 158 of 184, missed measured ordered moments by 0.3 μB on average, and gave an order to 10 of 11 that really have none. Its competing phases and elements may have used any of our builds. Put on one zero, their energies agreed within 0.13 meV per atom in nine of ten, but about one magnetic run in fifty ended in another state."}, "notes": ["The moments are spins alone, and a site's is that within a sphere whose radius is about 0.4 of its atom's shortest bond.", "A label such as O1 counts that element's sites, in the structure's order.", "The values with spin–orbit coupling rest on a further run, with no atom moved and the spins started along c. All the others leave it out."], "caution": "Some of these results are doubtful; see the notes after them.", "values": {"magnetic_order": "antiferromagnetic", "kind_of_order_is_decided_in_this_method": true, "net_moment_μB_per_formula_unit": 0.0, "site_moments_μB": {"Ni": [1.69, -1.69], "O1": [0.09, -0.09], "O2": [0.04, -0.04]}, "with_spin_orbit": {"sizes_of_spin_moments_μB": {"Ni": 1.69}}, "without_it_on_the_same_k_points": {"sizes_of_spin_moments_μB": {"Ni": 1.69}}, "list_of_orders": [{"order": "the ground state's order (spins opposed in none of the Ni–Ni pairs at 3.03 Å, all at 5.43 Å and none at 6.54 Å)", "energy_meV_per_magnetic_atom": -4.7}, {"order": "spins opposed in none of the Ni–Ni pairs at 3.03 Å, half at 5.43 Å and all at 6.54 Å", "energy_meV_per_magnetic_atom": -2.5}, {"order": "spins opposed in half of the Ni–Ni pairs at 3.03 Å, half at 5.43 Å and all at 6.54 Å", "energy_meV_per_magnetic_atom": -1.6}, {"order": "spins opposed in half of the Ni–Ni pairs at 3.03 Å, half at 5.43 Å and none at 6.54 Å", "energy_meV_per_magnetic_atom": -1.1}, {"order": "parallel spins", "energy_meV_per_magnetic_atom": 0}, {"order": "spins opposed in all of the Ni–Ni pairs at 3.03 Å, none at 5.43 Å and none at 6.54 Å", "energy_meV_per_magnetic_atom": 0.5}]}, "structure": {"cell": {"a": 6.06, "b": 6.543, "c": 8.68}, "sites": [["Bi", "4a", 0, 0, 0], ["Cu", "4e", 0, 0.25, 0.6462], ["Ni", "4c", 0.25, 0.25, 0.25], ["O", "8h", 0, 0.0291, 0.2408], ["O", "8i", 0.2385, 0.25, 0.0077]], "relaxed_in": "r²SCAN+U (U = 3 eV on Cu and 2.4 eV on Ni)", "starting_structure": "a calculated one from the Alexandria database"}, "ground_state": {"method": "r²SCAN+U", "program": "dft", "energy_above_hull_meV_per_atom": 137}, "notes_on_the_results": {"notes": ["By their coarse meshes of k-points, the list's energies can be several meV off.", "Spins are parallel out to 3.03 Å, and opposed in all of the Ni–Ni pairs at 5.43 Å and in none at 6.06 Å. The spins form alternating (001) layers, 4.3 Å apart.", "This is the lowest state found from 13 collinear starts. The list's distances and energies, per Ni, are from rougher runs with fewer k-points, on the structure relaxed from parallel spins. With the full k-points, and relaxed only where that promised a gain, this state lies 4.8 meV per Ni below parallel spins. Relaxing this order promised next to no gain, so its structure is the one to which the parallel start relaxed. The list leaves out further states, from +1.8 up.", "The electrons with a U may settle in several states, and this is the lowest that a search found in this cell.", "The crystal comes out as a metal with its U, which suits insulators: a U favours moments, and an order of charges or orbitals that would open a gap can be missed.", "Spin–orbit coupling takes the ground state's density of states at the Fermi level from 0.08 to 0.03 per eV per atom."]}}